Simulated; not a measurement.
{"formula": "BaTiO3", "space_group": "R3m", "property": "surface energy and band edges", "of": {"face": "(1 2 -3 2)", "terminations": ["half a plane of O, with BaTiO at 0.77 Å beneath it as cut", "half a plane of O, with BaTiO at 0.84 Å beneath it as cut"]}, "method": {"name": "r²SCAN on a slab", "program": "dft"}, "notes": ["The cut leaves half of one plane on each side, and a face that ends in a whole plane can have very different values.", "The cut breaks 25.2 Ba–O (2.78 to 2.93 Å) and 10.1 Ti–O (1.87 to 2.16 Å) bonds per nm², for the two new faces together.", "The slab's two sides differ, so its energy and stress are their means, and any pair of numbers is in the order of the terminations.", "The slab is bare and stoichiometric. A learned potential (PET-OMat) chose its cut.", "The remaining notes are on the crystal's structure and ground state.", "The gap in r²SCAN is typically 20 to 30% too narrow, by our tests."], "caution": "Some of these results are doubtful; see the notes after them.", "values": {"mean_surface_energy_J_per_m2": null, "ionisation_energy_eV": null, "electron_affinity_eV": null}, "structure": {"cell": {"a": 5.68, "c": 6.994}, "sites": [["Ba", "3a", 0, 0, 0], ["Ti", "3a", 0, 0, 0.4866], ["O", "9b", 0.1635, 0.8365, 0.3496]], "relaxed_in": "r²SCAN", "starting_structure": "a measured one from the Crystallography Open Database", "slab": {"atoms": 55, "thickness_A": 18.1, "surface_cell": {"a": 5.7, "b": 6.96, "gamma": 89.8}}}, "ground_state": {"method": "r²SCAN", "program": "dft", "energy_above_hull_meV_per_atom": 0, "magnetic_order": "none"}, "notes_on_the_results": {"notes": ["As cut, the slab has an electric field inside, from a polar cut or from charge that passes between its sides, and it wasn't relaxed. Another termination of this face needn't have one. Such a field tilts a slab's levels, and makes its energy depend on its thickness. So its figures are unreliable, and none is given as a value."], "on_the_method": {"known_error": "None applies, since it gives no value."}}, "run_times": {"this_property": ["The learned potential PET-OMat, first guess at the structure, which DFT may not use (5 atoms): 10 s on 4 vCPUs (AMD EPYC).", "The learned potential PET-OMat, screening and relaxations of candidate slabs, 4 runs (at most 128 atoms): from 38 s (1 face) to 4.4 min (12 faces) on 16 vCPUs, summing to 7.1 min.", "r²SCAN single point, 8 runs (cell with vacuum): from 22 s (40 atoms, 20 k-points) to 5.8 min (55 atoms, 80 k-points) on 16 vCPUs, summing to 12 min.", "r²SCAN single point, 12 runs: from 4 s (5 atoms, 150 k-points) to 81 s (35 atoms, 6 k-points, cell with vacuum) on 4 vCPUs, summing to 7.8 min.", "r²SCAN relaxation in a fixed cell, 6 runs (cell with vacuum): from 54 s (40 atoms, 12 k-points, 5 steps) to 9.6 min (55 atoms, 9 k-points, 12 steps) on 16 vCPUs, summing to 19 min.", "r²SCAN single point with band energies, 3 runs (cell with vacuum): from 2.2 min (40 atoms, 20 k-points, bands at 46 k-points) to 3.1 min (55 atoms, 12 k-points, bands at 29 k-points) on 16 vCPUs, summing to 7.9 min.", "r²SCAN single point with band energies, 2 runs (5 atoms, bands at 1 k-point): 2 s (128 k-points) and 5 s (108 k-points) on 4 vCPUs (AMD EPYC).", "HSE06 single point with band energies (5 atoms, 128 k-points, bands at 2 k-points): 12 s on 16 vCPUs (Intel Xeon).", "HSE06 single point, 3 runs (cell with vacuum): from 2.5 min (30 atoms, 9 k-points) to 10 min (35 atoms, 6 k-points) on 16 vCPUs (AMD EPYC), summing to 16 min.", "Together these used 17 vCPU-hours.", "These runs were for 5 cuts of its faces together."]}}